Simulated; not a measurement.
{"formula": "Hf3ZrSn2C2", "space_group": "P3m1", "property": "relaxed structure and formation energy", "method": {"name": "r²SCAN", "program": "dft", "known_error": "On alloys and other crystals with few anions or none in our tests, it missed measured formation enthalpies by 0.05 eV per atom and volumes by 1.5% on average. Its competing phases and elements may have used any of our builds. Put on one zero, their energies agreed within 0.13 meV per atom in nine of ten, but about one magnetic run in fifty ended in another state."}, "notes": ["A learned potential took the relaxation's first steps, and DFT finished it. No distortion of lower symmetry was looked for, except any that an order of spins or orbitals brings, so the crystal may be unstable against one.", "The values with spin–orbit coupling rest on a further run, with no atom moved. All the others leave it out.", "The hull is built from a list of measured and predicted phases of these elements, in the same method. Most of those were relaxed by a learned potential and then loosely by DFT, which in a few left the potential's cell as it was.", "In our tests the cohesive energies of 22 transition metals missed by 0.4 eV per atom on average, and a compound carries its elements' errors in proportion.", "The states at the Fermi level are averaged over about 0.1 eV.", "A label such as Hf1 counts that element's sites, in the structure's order.", "Our list of phases has no other structure of this formula, so none was compared.", "r²SCAN puts grey tin, the reference for Sn, about 0.1 eV per atom too far below white tin, the metal (against the real difference in Mehl et al., arXiv:2010.07168). So a metal's formation energy can be about 0.1 eV too high for each Sn atom, as our fit to measured intermetallics also finds, with a wide scatter. That changes its energy above the hull only where elemental Sn is a competing phase."], "values": {"formation_energy_eV_per_atom": -0.846, "energy_above_hull_meV_per_atom": 14, "cohesive_energy_eV_per_atom": 6.66, "band_gap_eV": 0.0, "states_at_fermi_level_per_eV_per_atom": 0.37, "unenhanced_sommerfeld_coefficient_mJ_per_K2_per_mol_of_atoms": 0.88, "density_g_per_cm3": 10.53, "volume_Å3_per_atom": 17.5, "magnetic_order": "none", "formation_energy_with_spin_orbit_eV_per_atom": -0.846, "band_gap_with_spin_orbit_eV": 0.0, "states_at_fermi_level_with_spin_orbit_per_eV_per_atom": 0.37, "dimensions_of_bonding": 3, "is_polar": true, "nearest_neighbours_Å": {"Hf–C": 2.27, "Zr–C": 2.32, "Hf–Sn": 3.06}, "neighbours": {"Hf1": "3 C at 2.27 Å, 3 Sn at 3.07 Å, 3 Zr at 3.15 Å and 6 Hf at 3.34 Å", "Hf2 and Hf3": "3 C at 2.28 Å, 3 Sn at 3.06 to 3.07 Å and 9 Hf at 3.12 to 3.34 Å", "Zr": "3 C at 2.32 Å, 3 Sn at 3.09 Å, 3 Hf at 3.15 Å and 6 Zr at 3.34 Å", "Sn1": "3 Hf at 3.07 Å, 3 Zr at 3.09 Å and 6 Sn at 3.34 Å [anticuboctahedron]", "Sn2": "6 Hf (3 at 3.06 and 3 at 3.07 Å) and 6 Sn at 3.34 Å [anticuboctahedron]", "C1": "6 Hf at 2.28 Å [CHf₆ octahedron, angles 86 to 94°]", "C2": "3 Hf at 2.27 Å and 3 Zr at 2.32 Å [CHf₃Zr₃ octahedron, angles 87 to 95°]"}, "lowest_mixture_of_other_formulas": [{"formula": "Hf3SnC2", "space_group": "P6_3/mmc", "share_of_atoms": 0.75, "formation_energy_eV_per_atom": -0.948, "structure_is_by_analogy": true}, {"formula": "Zr5Sn4", "space_group": "P6_3/mcm", "share_of_atoms": 0.188, "formation_energy_eV_per_atom": -0.65, "structure_is_from": "the Materials Project"}, {"formula": "ZrSn2", "space_group": "Fddd", "share_of_atoms": 0.062, "formation_energy_eV_per_atom": -0.434, "structure_is_from": "the Materials Project"}], "energy_above_that_mixture_meV_per_atom": 14}, "structure": {"cell": {"a": 3.339, "c": 14.501}, "sites": [["Hf", "1a", 0, 0, 0], ["Hf", "1a", 0, 0, 0.3286], ["Hf", "1b", "1/3", "2/3", 0.4974], ["Zr", "1b", "1/3", "2/3", 0.8286], ["Sn", "1a", 0, 0, 0.6618], ["Sn", "1b", "1/3", "2/3", 0.1645], ["C", "1c", "2/3", "1/3", 0.4128], ["C", "1c", "2/3", "1/3", 0.9178]], "relaxed_in": "r²SCAN", "before_relaxation": {"source": "a calculated one from the Open Quantum Materials Database", "space_group": "P3m1", "cell": {"a": 3.343, "c": 14.611}, "sites": [["Hf", "1a", 0, 0, 0], ["Hf", "1a", 0, 0, 0.3307], ["Hf", "1b", "1/3", "2/3", 0.4984], ["Zr", "1b", "1/3", "2/3", 0.8292], ["Sn", "1a", 0, 0, 0.6629], ["Sn", "1b", "1/3", "2/3", 0.1654], ["C", "1c", "2/3", "1/3", 0.4145], ["C", "1c", "2/3", "1/3", 0.9182]]}}, "notes_on_the_results": {"notes": ["Through its 3 C, Hf1 shares edges with 3 Zr, and corners with 6 Hf (Hf–C–Hf 95°) and 3 Zr. Through their 3 C, Hf2 and Hf3 each share edges with 3 Hf, and corners with 9 Hf (Hf–C–Hf 94 to 180°). Through its 3 C, Zr shares edges with 3 Hf, and corners with 3 Hf and 6 Zr (Zr–C–Zr 92°). That count leaves out Sn.", "The formation energy is relative to hcp Hf, ω-Zr (lower in r²SCAN than its usual form), grey Sn and graphite.", "No lower state came from starting with parallel spins."]}, "run_times": {"relaxation_and_ground_state": ["The learned potential PET-MAD, first guess at the structure, which DFT may not use (8 atoms): 13 s on 4 vCPUs (Intel Xeon).", "r²SCAN single point, 5 runs (8 atoms): from 13 s (324 k-points, light settings) to 26 s (900 k-points) on 4 vCPUs (AMD EPYC), summing to 95 s.", "r²SCAN relaxation (8 atoms, 288 k-points, 5 steps): 21 s on 4 vCPUs (AMD EPYC).", "r²SCAN relaxation (8 atoms, 900 k-points, 4 steps): 21 s on 16 vCPUs (AMD EPYC).", "r²SCAN single point with band energies (8 atoms, 432 k-points, bands at 182 k-points): 13 s on 16 vCPUs (AMD EPYC).", "r²SCAN single point with density of states (8 atoms, 162 k-points, 1,296-point k-mesh for the density of states): 24 s on 4 vCPUs (AMD EPYC).", "r²SCAN+SOC single point with density of states (8 atoms, 162 k-points, 1,296-point k-mesh for the density of states): 25 s on 16 vCPUs (AMD EPYC).", "Together these used 26 vCPU-minutes."]}}